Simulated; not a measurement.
{"formula": "LaNb3O9", "space_group": "C2", "property": "Pockels effect", "method": {"name": "r²SCAN perturbation theory for χ⁽²⁾, the Raman tensors, the Born charges and the vibrations at Γ, in a clamped cell at 0 K and at low optical frequency", "program": "The DFT code, with our own scripts for combining those by Veithen, Gonze and Ghosez's formula", "known_error": "In our tests on ten bulk crystals with gaps over 1.5 eV in r²SCAN, a main entry was typically 16% from the measured one and 0.6 to 1.3 times it, but three or four times off against films of AlN and GaN, and other entries were rougher."}, "notes": ["r is in Voigt's notation, with x along a, y along b and z normal to both. Symmetry gives the entries that aren't listed, and all change sign in the inverted crystal.", "Each largest value is over all polarisations of the light and directions of the field. The field's sense, which isn't given, is the one that makes r positive, and its parts' signs follow that.", "A field E changes the refractive index n by −n³rE/2.", "The electrons' and the ions' parts are given for the six largest entries only.", "The remaining notes are on the crystal's structure and ground state.", "The gap in r²SCAN is typically 20 to 30% too narrow, by our tests."], "caution": "The crystal's structure or ground state is in some doubt; see the notes after the results.", "values": {"largest_r_pm_per_V": 64.5, "largest_n3r_pm_per_V": 775, "largest_n3r_over_the_permittivity_along_the_field_pm_per_V": 8.91, "of_the_largest_r": {"light_polarised": "at θ = 85° from z and φ = 131° from x", "field": "at θ = 78° from z and φ = 153° from x", "electrons_part_pm_per_V": 1.26, "ions_part_pm_per_V": 63.3, "clamped_permittivity_along_the_field": 314.0, "vibrations_that_give_most": [{"frequency_cm-1": 57, "part_pm_per_V": 33.8, "kinetic_energy": "57% on Nb and 37% on O"}, {"frequency_cm-1": 96, "part_pm_per_V": 12.0, "kinetic_energy": "37% on O, 32% on Nb and 31% on La"}]}, "of_the_largest_n3r_over_the_permittivity": {"light_polarised": "along b", "field": "along b", "refractive_index": 2.266, "r_pm_per_V": 41.9, "electrons_part_pm_per_V": 2.31, "ions_part_pm_per_V": 39.6, "clamped_permittivity_along_the_field": 54.8, "vibrations_that_give_most": [{"frequency_cm-1": 179, "part_pm_per_V": 19.0, "kinetic_energy": "72% on O and 28% on Nb"}, {"frequency_cm-1": 198, "part_pm_per_V": 4.82, "kinetic_energy": "75% on O and 23% on Nb"}]}, "r_pm_per_V": {"r61": 57.0, "r22": 41.9, "r43": 26.1, "r32": 19.2, "r12": 11.3, "r63": -10.8, "r52": 1.7, "r41": -1.35}, "electrons_parts_pm_per_V": {"r61": 0.67, "r22": 2.31, "r43": 0.93, "r32": 0.9, "r12": 0.64, "r63": 0.1}, "ions_parts_pm_per_V": {"r61": 56.3, "r22": 39.6, "r43": 25.2, "r32": 18.3, "r12": 10.7, "r63": -10.9}, "refractive_indices_for_light_polarised": {"along b": 2.266, "at θ = 20° from z and φ = 0° from x": 2.294, "at θ = 70° from z and φ = 180° from x": 2.323}}, "structure": {"cell": {"a": 16.776, "b": 5.578, "c": 9.688, "beta": 125.5}, "sites": [["La", "4c", 0.1691, 0, 0.3373], ["Nb", "4c", 0.0755, 0.501, 0.4109], ["Nb", "4c", 0.0844, 1.0042, 0.9174], ["Nb", "4c", 0.2479, 1.0007, 0.762], ["O", "2a", 0, 0.9838, 0], ["O", "2b", 0, 0.4761, 0.5], ["O", "4c", 0.0092, 0.2203, 0.2527], ["O", "4c", 0.009, 0.7403, 0.249], ["O", "4c", 0.164, 0.7403, 0.0972], ["O", "4c", 0.1659, 0.2214, 0.0984], ["O", "4c", 0.1662, 0.978, 0.8364], ["O", "4c", 0.1734, 0.2219, 0.5761], ["O", "4c", 0.1736, 0.7238, 0.5767], ["O", "4c", 0.1751, 0.4663, 0.3512]], "relaxed_in": "r²SCAN", "starting_structure": "a calculated one from the Alexandria database"}, "ground_state": {"method": "r²SCAN", "program": "dft", "energy_above_hull_meV_per_atom": 25, "magnetic_order": "none"}, "notes_on_the_results": {"notes": ["The electrons' response keeps r²SCAN's own gap, which is about 2.6 eV on its k-mesh, though a mesh can miss the band edges. The cell is clamped, as above its acoustic resonances, so the part that a piezoelectric strain adds is left out.", "An assumed error of 0.06 eV/Å² in the force constants could change the largest r by about 6.52 pm/V.", "The product n³r is largest for about the same light and field as r.", "The remaining notes are on the crystal's structure and ground state.", "The crystal lies 25 meV per atom above another structure of this formula, one from Alexandria in space group P2_1/m."]}, "run_times": {"this_property": ["r²SCAN DFPT Raman tensors and χ⁽²⁾ with their ground state (26 atoms, 48 k-points, further k-points of its own for the field's response): 6.1 min on 16 vCPUs (Intel Xeon).", "r²SCAN DFPT Γ-point phonons, permittivity and Born charges with their ground state (26 atoms, 45 k-points, further k-points of its own for the field's response): 3.4 min on 16 vCPUs (Intel Xeon).", "Together these used 2.5 vCPU-hours."]}}